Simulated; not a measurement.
{"formula": "Sr2MnGaO5", "space_group": "Ima2", "property": "surface energy and band edges", "of": {"face": "(3 1 0)", "terminations": ["Mn, with O at 0.41 Å beneath it as cut", "O, with Sr at 0.28 Å beneath it as cut"]}, "method": {"name": "r²SCAN+U (U = 1.7 eV on Mn) on a slab", "program": "dft"}, "notes": ["The cut breaks 16.1 Sr–O (2.45 to 3.11 Å), 4.8 Mn–O (1.92 to 2.39 Å) and 3.2 Ga–O (1.84 Å) bonds per nm², for the two new faces together.", "The slab's two sides differ, so its energy and stress are their means, and any pair of numbers is in the order of the terminations.", "With a U, the d or f electrons at a face may have several states, and no other was sought.", "The slab is bare and stoichiometric. A learned potential (PET-OMat) chose its cut.", "The remaining notes are on the crystal's structure and ground state.", "In our tests on oxides, the gap in r²SCAN with a U missed measured ones by 0.5 eV on average, and was about as often too wide as too narrow.", "r²SCAN+U can choose the wrong magnetic order, or give one to a crystal that really has none."], "caution": "Some of these results are doubtful; see the notes after them.", "values": {"mean_surface_energy_J_per_m2": null, "ionisation_energy_eV": null, "electron_affinity_eV": null}, "structure": {"cell": {"a": 16.33, "b": 5.498, "c": 5.355}, "sites": [["Sr", "8c", 0.1122, 0.0134, 0], ["Mn", "4a", 0, 0, 0.5027], ["Ga", "4b", 0.25, 0.5695, 0.9601], ["O", "4b", 0.25, 0.6222, 0.6119], ["O", "8c", 0.0049, 0.7484, 0.7517], ["O", "8c", 0.1457, 0.0423, 0.5196]], "relaxed_in": "r²SCAN+U (U = 1.7 eV on Mn)", "starting_structure": "a measured one from the Crystallography Open Database", "slab": {"atoms": 90, "thickness_A": 19.3, "surface_cell": {"a": 5.35, "b": 11.91, "gamma": 77.0}}}, "ground_state": {"method": "r²SCAN+U", "program": "dft", "energy_above_hull_meV_per_atom": 0, "magnetic_order": "antiferromagnetic"}, "notes_on_the_results": {"notes": ["As cut, the slab has an electric field inside, from a polar cut or from charge that passes between its sides, and it wasn't relaxed. Another termination of this face needn't have one. Such a field tilts a slab's levels, and makes its energy depend on its thickness. So its figures are unreliable, and none is given as a value.", "The remaining notes are on the crystal's structure and ground state.", "Against the structure on which the magnetic orders were first compared, the lowest one's relaxation strains the crystal by up to 2.2% and shifts atoms by up to 0.06 Å."], "on_the_method": {"known_error": "None applies, since it gives no value."}}, "run_times": {"this_property": ["The learned potential PET-OMat, first guess at the structure, which DFT may not use (18 atoms): 8 s on 4 vCPUs (Intel Xeon).", "The learned potential PET-OMat, screening and relaxations of candidate slabs, 5 runs (at most 96 atoms): from 61 s (1 face) to 3.2 min (12 faces) on 16 vCPUs, summing to 9.6 min.", "r²SCAN+U single point, 31 runs (spin-polarised): from 40 s (36 atoms, 30 k-points) to 15 min (90 atoms, 55 k-points, cell with vacuum) on 16 vCPUs (AMD EPYC), summing to 2.1 h.", "r²SCAN+U single point, 4 runs (18 atoms, spin-polarised): from 41 s (48 k-points) to 68 s (56 k-points) on 4 vCPUs (AMD EPYC), summing to 3.8 min.", "r²SCAN+U single point, 4 runs (spin-polarised, cell with vacuum): from 8.7 min (72 atoms, 60 k-points) to 13 min (90 atoms, 55 k-points) on 32 vCPUs (AMD EPYC), summing to 45 min.", "r²SCAN+U relaxation in a fixed cell, 20 runs (spin-polarised): from 24 s (18 atoms, 56 k-points, 5 steps) to 39 min (90 atoms, 28 k-points, cell with vacuum, 16 steps) on 16 vCPUs (AMD EPYC), summing to 2.3 h.", "HSE06 single point with band energies (18 atoms, 32 k-points, bands at 3 k-points, spin-polarised): 76 s on 16 vCPUs (AMD EPYC).", "r²SCAN+U single point with band energies (18 atoms, 32 k-points, bands at 1 k-point, spin-polarised): 26 s on 4 vCPUs (AMD EPYC).", "r²SCAN+U single point with band energies, 2 runs (108 atoms, spin-polarised, cell with vacuum): 5.9 min (6 k-points, bands at 14 k-points) and 12 min (12 k-points, bands at 22 k-points) on 16 vCPUs (AMD EPYC).", "HSE06 single point (36 atoms, 16 k-points, spin-polarised, cell with vacuum): 55 min on 16 vCPUs (AMD EPYC).", "HSE06 single point, 2 runs (72 atoms, spin-polarised, cell with vacuum): 63 min (3 k-points) and 88 min (4 k-points) on 32 vCPUs (AMD EPYC).", "HSE06 single point, unfinished, 2 runs (54 atoms, 8 k-points, spin-polarised, cell with vacuum): 10 to 20 h each on 16 vCPUs (AMD EPYC).", "Together these used 678 vCPU-hours.", "These runs were for 8 cuts of its faces together."]}}